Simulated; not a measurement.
{"formula": "CaPb2TeO6", "space_group": "P2_1/c", "property": "refractive index and optical absorption", "method": {"name": "r²SCAN with spin–orbit coupling, by independent particles, with the shift that would give HSE06's gap without the coupling, and without excitons, local fields or phonons", "program": "dft", "known_error": "In our tests it missed 15 measured gaps of compounds of Tl, Pb or Bi by 0.4 eV on average, mostly too low, and eight refractive indices were 4% too high."}, "notes": ["Each transition is smeared by 0.1 eV, which limits how well an onset is placed.", "The remaining notes are on the crystal's structure and ground state.", "The gap in r²SCAN is typically 20 to 30% too narrow, by our tests.", "With spin–orbit coupling a gap in r²SCAN is usually too narrow, so it needn't be nearer the real one than the gap without."], "values": {"refractive_index_at_long_wavelengths": 2.19, "electronic_permittivity": 4.8, "refractive_index_at_589_nm": 2.27, "refractive_index_at_589_nm_by_polarisation": {"along b": 2.24, "at 21° from c": 2.26, "at 14° from a": 2.3}, "birefringence_at_long_wavelengths": 0.05, "birefringence_at_589_nm": 0.06, "abbe_number": 20, "onset_of_direct_absorption_at_1_per_μm_eV": 4.03, "onset_above_band_gap_eV": 0.0, "onset_of_direct_absorption_at_10_per_μm_eV": 4.22, "direct_absorption_at_589_nm_per_μm": 0, "efficiency_of_an_ideal_solar_cell_0.5_μm_thick_by_direct_absorption_percent": 0.0}, "structure": {"cell": {"a": 5.69, "b": 6.109, "c": 10.125, "beta": 124.31}, "sites": [["Ca", "2a", 0, 0, 0], ["Pb", "4e", 0.2249, 0.0536, 0.7292], ["Te", "2d", 0.5, 0, 0.5], ["O", "4e", 0.2147, 0.1854, 0.4907], ["O", "4e", 0.2524, 0.7557, 0.4566], ["O", "4e", 0.3234, 0.0423, 0.273]], "relaxed_in": "r²SCAN", "starting_structure": "a calculated one from the Alexandria database"}, "ground_state": {"method": "r²SCAN", "program": "dft", "energy_above_hull_meV_per_atom": 9, "magnetic_order": "none"}, "notes_on_the_results": {"notes": ["Every transition is moved up by 0.72 eV, which without the coupling would make the least direct gap 4.35 eV, as in HSE06. The coupling narrows r²SCAN's least direct gap by 0.33 eV, to 3.31 eV, which the shift makes 4.03 eV. The band gap is taken as 4.03 eV too, since the change in r²SCAN's would leave the one in HSE06 at 4.04 eV, above that direct gap.", "Up to 11 eV, the mean ε₂, smoothed by 0.1 eV, has peaks of 5.6 at 6.3 eV, 5.3 at 7.7 eV and 4.4 at 10.3 eV.", "Without the coupling, by the same functional and shift, absorption would reach 1 per μm at 4.35 eV, which is at its band gap of 4.35 eV; the index at 589 nm would be 2.22; the Abbe number would be 24.4; a film's efficiency would be 0.0%.", "The remaining notes are on the crystal's structure and ground state.", "The crystal lies 9 meV per atom above another structure of this formula, one from OQMD in space group P2_1/c too but with its atoms arranged differently."]}, "run_times": {"this_property": ["r²SCAN single point (20 atoms, 36 k-points): 13 s on 4 vCPUs (Intel Xeon).", "HSE06 single point with band energies (20 atoms, 24 k-points, bands at 6 k-points): 38 s on 16 vCPUs (Intel Xeon).", "r²SCAN+SOC single point with band energies (20 atoms, 36 k-points, with a search for the band edges over many further k-points): 23 s on 16 vCPUs (Intel Xeon).", "r²SCAN+SOC single point with independent-particle optics (20 atoms, 108 k-points, 864-point k-mesh for the optics, 324 bands): 16 min on 16 vCPUs (Intel Xeon).", "r²SCAN single point with independent-particle optics (20 atoms, 108 k-points, 864-point k-mesh for the optics, 162 bands): 1.8 min on 16 vCPUs (Intel Xeon).", "r²SCAN single point with independent-particle optics (20 atoms, 60 k-points, 162 bands, k·p interpolation between the k-points): 1.7 min on 4 vCPUs (Intel Xeon).", "Together these used 5.0 vCPU-hours."]}}